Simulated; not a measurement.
{"formula": "OsTe2", "space_group": "Pa-3", "property": "relaxed structure and ground state", "method": {"name": "OFR2", "program": "VASP 6.6.1", "in_general": "The crystal is relaxed with density functional theory in VASP, a plane-wave PAW code, using OFR2, a meta-GGA functional that takes the density's Laplacian in place of the orbitals' kinetic energy, with spin. DFT starts from a learned potential's guess (PET-MAD or PET-OMat) where that lies near the starting structure, and from the starting structure too where the guess goes far. A few collinear magnetic orders are tried wherever a moment survives, and the relaxation keeps the starting symmetry unless such an order lowers it. All this is at 0 K, for perfectly ordered crystals, without zero-point energy, spin–orbit coupling, a Hubbard U or long-range dispersion forces. VASP gives the energies, forces and stresses, and our own optimiser moves the atoms and the cell, with the stress corrected for the finite cutoff. In our tests 14 of 17 magnets with up to four atoms gave a result, for 4 to 38 core-hours each, and most larger ones hadn't after three hours on 16 CPUs. Its stress missed its energy's slope by enough to move the volumes of elemental H, Mn and Fe by 4 to 5%, and its forces on Zr were noisy by up to 0.08 eV/Å. Two elements that it doesn't take here converged in it to energies that seem too low by over 0.1 eV per atom, and a compound could do the same.", "caveats": ["In our tests this functional took one or more elements, which it isn't run on, to energies that seem too low by over 0.1 eV per atom. A compound could do the same."]}, "values": {"volume_Å3_per_atom": 21.89, "density_g_per_cm3": 11.26, "formation_energy_eV_per_atom": -0.133, "band_gap_eV": 0.0, "magnetic_order": "none"}, "structure": {"cell": {"a": 6.404}, "sites": [["Os", "4a", 0, 0, 0], ["Te", "8c", 0.3723, 0.3723, 0.3723]], "relaxed_in": "OFR2", "starting_structure": "a measured one from the Crystallography Open Database", "before_relaxation": {"space_group": "Pa-3", "cell": {"a": 6.397}, "sites": [["Os", "4a", 0, 0, 0], ["Te", "8c", 0.3729, 0.3729, 0.3729]]}}, "measured": ["Measured at an unlisted temperature: a = 6.397 Å (Stingl et al., Zeitschrift für Kristallographie 202, 163, 1992; COD 8104490). The relaxed volume is 0.3% larger. In the measured cell, the relaxed fractional coordinates put every atom within 0.01 Å of its measured place."], "notes_on_the_results": {"notes": ["Relaxed OsTe₂: space group Pa-3, 12 atoms in the primitive cell, 21.89 Å³ per atom, 11.26 g/cm³", "Neighbours: Os has 6 Te at 2.65 Å [OsTe₆ octahedron, angles 85 to 95°]. Te has 3 Os at 2.65 Å and 1 Te at 2.83 Å.", "Formation energy: −0.133 eV per atom, from hcp Os (space group P6_3/mmc) and trigonal Te (space group P3_121).", "Magnetism: no moments. No lower state came from starting with parallel spins.", "Band gap (OFR2): none, as the valence and conduction bands overlap, by at least 0.13 eV. The density of states at the Fermi level, averaged over about 0.1 eV, is 0.04 per eV per atom."]}, "run_times": {"this_calculation": ["VASP, OFR2 single point, 3 runs (12 atoms, light settings): from 95 s (5×5×5 k-mesh) to 2.5 min (5×5×5 k-mesh, spin-polarised) on 4 vCPUs, summing to 6.0 min.", "VASP, OFR2 single point (12 atoms, 250 k-points): 73 s on 16 vCPUs (AMD EPYC).", "The learned potential PET-OMat, finite-difference Hessian to precondition DFT's relaxation (12 atoms): 7 s on 4 vCPUs (Intel Xeon).", "VASP, OFR2 relaxation (12 atoms, 5×5×5 k-mesh, 3 steps): 3.2 min on 16 vCPUs (AMD EPYC).", "VASP, OFR2 single point with band energies (12 atoms, 250 k-points, bands at 135 k-points): 4.7 min on 16 vCPUs (AMD EPYC).", "Together these used 2.8 vCPU-hours."]}}